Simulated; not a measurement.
{"series": "Monolayers with H on the site of an anion", "what_changes": "the host", "about": "These values are gathered from the members' own records, and the series may have further members that aren't given here. A pair of members is compared in the methods that have both. The methods disagree on it if two put it in opposite orders, each by more than any stated margin, and it's otherwise too close to tell if one is within that margin. Signs are counted likewise. A percentage is null where the mean size is within the margin. Agreement between methods doesn't show that they're right.", "quantities": [{"quantity": "the neutral defect's formation energy, with every element from its own phase, in eV", "methods_and_checks": ["Plane-wave DFT, of single defects or pairs in free-standing monolayers, in cells of 72 to 252 sites at Γ, with no spin–orbit coupling. Each charge's lowest shape and spin was searched for, and charged cells are corrected to a lone defect. HSE06, r²SCAN+rVV10 and rev-vdW-DF2 are relaxed on their own lattices. The screened hybrid, whose exact exchange follows the sheet's screening, is a single point on HSE06's structure. X_Y is X on a site of Y, v a vacancy, ad an adatom and i an interstitial. The levels missed their lab check, by about 15% of the gap against 12 that were measured on substrates, and ordered those no better than chance. HSE06's type of doping was right in 24 of 26 cases. No formation energy was checked against a measurement."], "members": [{"member": "H_S in MoS₂", "HSE06": 2.54, "r²SCAN+rVV10": 2.61, "rev-vdW-DF2": 2.61}, {"member": "H_S in WS₂", "HSE06": 2.9, "r²SCAN+rVV10": 2.92, "rev-vdW-DF2": 2.89}, {"member": "H_Se in WSe₂", "HSE06": 2.64, "r²SCAN+rVV10": 2.62, "rev-vdW-DF2": 2.54}, {"member": "H_Se in MoSe₂", "HSE06": 2.37, "r²SCAN+rVV10": 2.4, "rev-vdW-DF2": 2.34}, {"member": "H_Te in MoTe₂", "HSE06": 1.97, "r²SCAN+rVV10": 1.98, "rev-vdW-DF2": 1.96}, {"member": "H_N in h-BN", "note": "The defect bends or strains the whole cell, so its energies depend on the cell's size, and a substrate would change them.", "HSE06": 6.18, "r²SCAN+rVV10": 6.23, "rev-vdW-DF2": 5.98}, {"member": "H_Se in InSe", "HSE06": 3.03, "r²SCAN+rVV10": 2.93, "rev-vdW-DF2": 2.6}, {"member": "H_S in HfS₂", "note": "A carrier spreads over the cell, so this value depends on the cell's size. In r²SCAN+rVV10 it moves by +0.13 eV from Γ to the zone's boundary.", "HSE06": 2.87, "r²SCAN+rVV10": 2.77, "rev-vdW-DF2": 2.42}, {"member": "H_S in ZrS₂", "note": "A carrier spreads over the cell, so this value depends on the cell's size. In r²SCAN+rVV10 it moves by +0.13 eV from Γ to the zone's boundary.", "HSE06": 2.59, "r²SCAN+rVV10": 2.5, "rev-vdW-DF2": 2.19}, {"member": "H_Se in HfSe₂", "note": "A carrier spreads over the cell, so this value depends on the cell's size. In r²SCAN+rVV10 it moves by +0.17 eV from Γ to the zone's boundary.", "HSE06": 2.59, "r²SCAN+rVV10": 2.46, "rev-vdW-DF2": 2.02}, {"member": "H_Se in ZrSe₂", "note": "A carrier spreads over the cell, so this value depends on the cell's size. In r²SCAN+rVV10 it moves by +0.17 eV from Γ to the zone's boundary.", "HSE06": 2.3, "r²SCAN+rVV10": 2.18, "rev-vdW-DF2": 1.78}, {"member": "H_Se in PtSe₂", "note": "The defect overlaps its images, so this value depends on the cell's size. In r²SCAN+rVV10 it moves by +0.15 eV from Γ to the zone's boundary.", "HSE06": 1.95, "r²SCAN+rVV10": 1.94, "rev-vdW-DF2": 1.81}, {"member": "H_S in PtS₂", "HSE06": 1.98, "r²SCAN+rVV10": 2.0, "rev-vdW-DF2": 1.92}, {"member": "H_S in SnS₂", "HSE06": 2.17, "r²SCAN+rVV10": 2.23, "rev-vdW-DF2": 1.86}, {"member": "H_Se in SnSe₂", "note": "A carrier spreads over the cell, so this value depends on the cell's size. In r²SCAN+rVV10 it moves by +0.24 eV from Γ to the zone's boundary.", "HSE06": 1.72, "r²SCAN+rVV10": 1.68, "rev-vdW-DF2": 1.26}, {"member": "H_Se in PdSe₂", "HSE06": 2.31, "r²SCAN+rVV10": 2.22, "rev-vdW-DF2": 2.07}, {"member": "H_Se in GaSe", "note": "At the charge 0, r²SCAN+rVV10 has another shape or spin than HSE06, and rev-vdW-DF2 starts from that.", "HSE06": 3.29, "r²SCAN+rVV10": 3.19, "rev-vdW-DF2": 2.83}, {"member": "H_S in GaS", "HSE06": 3.44, "r²SCAN+rVV10": 3.4, "rev-vdW-DF2": 3.1}, {"member": "H_Te in GaTe", "HSE06": 2.83, "r²SCAN+rVV10": 2.7, "rev-vdW-DF2": 2.35}, {"member": "H_O in SnO", "HSE06": 4.39, "r²SCAN+rVV10": 4.6, "rev-vdW-DF2": 4.4}, {"member": "H_S in SnS", "HSE06": 2.55, "r²SCAN+rVV10": 2.58, "rev-vdW-DF2": 2.49}, {"member": "H_Se in SnSe", "note": "At the charge 0, r²SCAN+rVV10 has another shape or spin than HSE06, and rev-vdW-DF2 starts from that.", "HSE06": 2.47, "r²SCAN+rVV10": 2.4, "rev-vdW-DF2": 2.25}, {"member": "H_S in GeS", "HSE06": 2.26, "r²SCAN+rVV10": 2.24, "rev-vdW-DF2": 2.29}, {"member": "H_Se in GeSe", "HSE06": 2.08, "r²SCAN+rVV10": 1.96, "rev-vdW-DF2": 2.08}, {"member": "H_S in MoSSe", "HSE06": 2.66, "r²SCAN+rVV10": 2.74, "rev-vdW-DF2": 2.74}, {"member": "H_Se in MoSSe", "HSE06": 2.16, "r²SCAN+rVV10": 2.19, "rev-vdW-DF2": 2.15}, {"member": "H_S in WSSe", "HSE06": 3.05, "r²SCAN+rVV10": 3.09, "rev-vdW-DF2": 3.04}, {"member": "H_Se in WSSe", "HSE06": 2.41, "r²SCAN+rVV10": 2.38, "rev-vdW-DF2": 2.31}, {"member": "H_Te in WTe₂", "HSE06": 2.16, "r²SCAN+rVV10": 2.11, "rev-vdW-DF2": 2.05}, {"member": "H_S in PdS₂", "HSE06": 2.02, "r²SCAN+rVV10": 1.99, "rev-vdW-DF2": 1.9}, {"member": "H_S(inner) in TiS₃", "note": "A carrier spreads over the cell, so this value depends on the cell's size. In r²SCAN+rVV10 it moves by +0.28 eV from Γ to the zone's boundary.", "HSE06": 2.05, "r²SCAN+rVV10": 1.97, "rev-vdW-DF2": 1.85}], "agreement": {"margin": 0.1, "all methods": {"on_each_member's_sign": {"agree": 31, "disagree": 0}, "on_each_pair's_order": {"agree": 354, "disagree": 25, "too_close_to_tell": 86}}, "r²SCAN+rVV10 against HSE06": {"on_each_member's_sign": {"agree": 31, "disagree": 0}, "on_each_pair's_order": {"agree": 397, "disagree": 0, "too_close_to_tell": 68}, "mean_difference": -0.0232, "mean_absolute_difference_as_percent_of_the_mean_size": 2.5, "mean_absolute_difference_in_changes_between_members_as_percent_of_their_mean_size": 11.0}, "rev-vdW-DF2 against HSE06": {"on_each_member's_sign": {"agree": 31, "disagree": 0}, "on_each_pair's_order": {"agree": 357, "disagree": 23, "too_close_to_tell": 85}, "mean_difference": -0.189, "mean_absolute_difference_as_percent_of_the_mean_size": 7.6, "mean_absolute_difference_in_changes_between_members_as_percent_of_their_mean_size": 28.9}}}, {"quantity": "the (+1/0) level, in eV above the middle of each method's own gap", "methods_and_checks": ["Plane-wave DFT, of single defects or pairs in free-standing monolayers, in cells of 72 to 252 sites at Γ, with no spin–orbit coupling. Each charge's lowest shape and spin was searched for, and charged cells are corrected to a lone defect. HSE06, r²SCAN+rVV10 and rev-vdW-DF2 are relaxed on their own lattices. The screened hybrid, whose exact exchange follows the sheet's screening, is a single point on HSE06's structure. X_Y is X on a site of Y, v a vacancy, ad an adatom and i an interstitial. The levels missed their lab check, by about 15% of the gap against 12 that were measured on substrates, and ordered those no better than chance. HSE06's type of doping was right in 24 of 26 cases. No formation energy was checked against a measurement."], "members": [{"member": "H_S in MoS₂", "note": "HSE06's gap is 2.22 eV.", "HSE06": -0.45, "screened hybrid": -0.41, "r²SCAN+rVV10": -0.43, "rev-vdW-DF2": -0.39}, {"member": "H_S in WS₂", "note": "HSE06's gap is 2.36 eV.", "HSE06": -0.47, "screened hybrid": -0.45, "r²SCAN+rVV10": -0.44, "rev-vdW-DF2": -0.43}, {"member": "H_Se in WSe₂", "note": "HSE06's gap is 2.08 eV.", "HSE06": -0.51, "screened hybrid": -0.48, "r²SCAN+rVV10": -0.47, "rev-vdW-DF2": -0.43}, {"member": "H_Se in MoSe₂", "note": "HSE06's gap is 1.98 eV.", "HSE06": -0.5, "screened hybrid": -0.45, "r²SCAN+rVV10": -0.45, "rev-vdW-DF2": -0.4}, {"member": "H_Te in MoTe₂", "note": "HSE06's gap is 1.57 eV.", "HSE06": -0.45, "screened hybrid": -0.38, "r²SCAN+rVV10": -0.38, "rev-vdW-DF2": -0.29}, {"member": "H_N in h-BN", "note": "HSE06's gap is 5.67 eV.", "HSE06": -2.67, "screened hybrid": -2.38, "r²SCAN+rVV10": -2.79, "rev-vdW-DF2": -2.66}, {"member": "H_Se in InSe", "note": "HSE06's gap is 2.27 eV.", "HSE06": 0.25, "screened hybrid": 0.19, "r²SCAN+rVV10": 0.07, "rev-vdW-DF2": 0.2}, {"member": "H_S in HfS₂", "note": "HSE06's gap is 2.18 eV. A carrier spreads over the cell, so this is a shallow, band-like level whose depth is mostly set by the cell's size, above all in the screened hybrid. In r²SCAN+rVV10 it moves by +0.07 eV from Γ to the zone's boundary.", "HSE06": 0.82, "screened hybrid": 0.84, "r²SCAN+rVV10": 0.58, "rev-vdW-DF2": 0.39}, {"member": "H_S in ZrS₂", "note": "HSE06's gap is 2.05 eV. A carrier spreads over the cell, so this is a shallow, band-like level whose depth is mostly set by the cell's size, above all in the screened hybrid. In r²SCAN+rVV10 it moves by +0.07 eV from Γ to the zone's boundary.", "HSE06": 0.79, "screened hybrid": 0.78, "r²SCAN+rVV10": 0.57, "rev-vdW-DF2": 0.38}, {"member": "H_Se in HfSe₂", "note": "HSE06's gap is 1.36 eV. A carrier spreads over the cell, so this is a shallow, band-like level whose depth is mostly set by the cell's size, above all in the screened hybrid. In r²SCAN+rVV10 it moves by +0.07 eV from Γ to the zone's boundary.", "HSE06": 0.46, "screened hybrid": 0.46, "r²SCAN+rVV10": 0.29, "rev-vdW-DF2": 0.1}, {"member": "H_Se in ZrSe₂", "note": "HSE06's gap is 1.21 eV. A carrier spreads over the cell, so this is a shallow, band-like level whose depth is mostly set by the cell's size, above all in the screened hybrid. In r²SCAN+rVV10 it moves by +0.06 eV from Γ to the zone's boundary.", "HSE06": 0.41, "screened hybrid": 0.4, "r²SCAN+rVV10": 0.26, "rev-vdW-DF2": 0.08}, {"member": "H_Se in PtSe₂", "note": "HSE06's gap is 1.98 eV.", "HSE06": -0.42, "screened hybrid": -0.38, "r²SCAN+rVV10": -0.39, "rev-vdW-DF2": -0.35}, {"member": "H_S in PtS₂", "note": "HSE06's gap is 2.69 eV.", "HSE06": -0.36, "screened hybrid": -0.38, "r²SCAN+rVV10": -0.36, "rev-vdW-DF2": -0.33}, {"member": "H_S in SnS₂", "note": "HSE06's gap is 2.52 eV.", "HSE06": 0.64, "screened hybrid": 0.61, "r²SCAN+rVV10": 0.5, "rev-vdW-DF2": 0.35}, {"member": "H_Se in SnSe₂", "note": "HSE06's gap is 1.52 eV. A carrier spreads over the cell, so this is a shallow, band-like level whose depth is mostly set by the cell's size, above all in the screened hybrid. In r²SCAN+rVV10 it moves by +0.19 eV from Γ to the zone's boundary.", "HSE06": 0.42, "screened hybrid": 0.45, "r²SCAN+rVV10": 0.23, "rev-vdW-DF2": 0.05}, {"member": "H_Se in PdSe₂", "note": "HSE06's gap is 2.21 eV.", "HSE06": -0.3, "screened hybrid": -0.3, "r²SCAN+rVV10": -0.34, "rev-vdW-DF2": -0.36}, {"member": "H_Se in GaSe", "note": "HSE06's gap is 2.85 eV. At the charge 0, r²SCAN+rVV10 has another shape or spin than HSE06, and rev-vdW-DF2 starts from that.", "HSE06": 0.01, "screened hybrid": -0.06, "r²SCAN+rVV10": -0.19, "rev-vdW-DF2": 0.03}, {"member": "H_S in GaS", "note": "HSE06's gap is 3.24 eV.", "HSE06": 0.02, "screened hybrid": -0.04, "r²SCAN+rVV10": -0.14, "rev-vdW-DF2": -0.09}, {"member": "H_Te in GaTe", "note": "HSE06's gap is 2.17 eV. At the charge +1, r²SCAN+rVV10 has another shape or spin than HSE06, and rev-vdW-DF2 starts from that. In HSE06 the charge 0 is never the lowest (negative U).", "HSE06": 0.02, "screened hybrid": -0.04, "r²SCAN+rVV10": -0.11, "rev-vdW-DF2": -0.05}, {"member": "H_O in SnO", "note": "HSE06's gap is 3.99 eV.", "HSE06": 0.42, "screened hybrid": 0.45, "r²SCAN+rVV10": 0.2, "rev-vdW-DF2": 0.3}, {"member": "H_S in SnS", "note": "HSE06's gap is 2.23 eV.", "HSE06": 0.49, "screened hybrid": 0.42, "r²SCAN+rVV10": 0.36, "rev-vdW-DF2": 0.49}, {"member": "H_Se in SnSe", "note": "HSE06's gap is 1.60 eV. At the charge 0, r²SCAN+rVV10 has another shape or spin than HSE06, and rev-vdW-DF2 starts from that. In HSE06 the charge 0 is never the lowest (negative U).", "HSE06": 0.35, "screened hybrid": 0.31, "r²SCAN+rVV10": 0.25, "rev-vdW-DF2": 0.32}, {"member": "H_S in GeS", "note": "HSE06's gap is 2.46 eV.", "HSE06": -0.17, "screened hybrid": -0.34, "r²SCAN+rVV10": -0.37, "rev-vdW-DF2": -0.13}, {"member": "H_Se in GeSe", "note": "HSE06's gap is 1.91 eV.", "HSE06": -0.19, "screened hybrid": -0.38, "r²SCAN+rVV10": -0.38, "rev-vdW-DF2": -0.15}, {"member": "H_S in MoSSe", "note": "HSE06's gap is 2.10 eV.", "HSE06": -0.37, "screened hybrid": -0.32, "r²SCAN+rVV10": -0.33, "rev-vdW-DF2": -0.29}, {"member": "H_Se in MoSSe", "note": "HSE06's gap is 2.10 eV.", "HSE06": -0.52, "screened hybrid": -0.48, "r²SCAN+rVV10": -0.49, "rev-vdW-DF2": -0.44}, {"member": "H_S in WSSe", "note": "HSE06's gap is 2.24 eV.", "HSE06": -0.39, "screened hybrid": -0.36, "r²SCAN+rVV10": -0.35, "rev-vdW-DF2": -0.33}, {"member": "H_Se in WSSe", "note": "HSE06's gap is 2.24 eV.", "HSE06": -0.54, "screened hybrid": -0.51, "r²SCAN+rVV10": -0.5, "rev-vdW-DF2": -0.48}, {"member": "H_Te in WTe₂", "note": "HSE06's gap is 1.53 eV.", "HSE06": -0.41, "screened hybrid": -0.36, "r²SCAN+rVV10": -0.36, "rev-vdW-DF2": -0.29}, {"member": "H_S in PdS₂", "note": "HSE06's gap is 2.19 eV.", "HSE06": -0.3, "screened hybrid": -0.29, "r²SCAN+rVV10": -0.32, "rev-vdW-DF2": -0.37}, {"member": "H_S(inner) in TiS₃", "note": "HSE06's gap is 1.09 eV. A carrier spreads over the cell, so this is a shallow, band-like level whose depth is mostly set by the cell's size, above all in the screened hybrid. In r²SCAN+rVV10 it moves by +0.23 eV from Γ to the zone's boundary.", "HSE06": 0.23, "screened hybrid": 0.14, "r²SCAN+rVV10": -0.01, "rev-vdW-DF2": -0.12}], "agreement": {"margin": 0.1, "all methods": {"on_each_member's_sign": {"agree": 23, "disagree": 1, "too_close_to_tell": 7}, "on_each_pair's_order": {"agree": 312, "disagree": 7, "too_close_to_tell": 146}}, "screened hybrid against HSE06": {"on_each_member's_sign": {"agree": 28, "disagree": 0, "too_close_to_tell": 3}, "on_each_pair's_order": {"agree": 355, "disagree": 0, "too_close_to_tell": 110}, "mean_difference": -0.00161, "mean_absolute_difference_as_percent_of_the_mean_size": 11.9, "mean_absolute_difference_in_changes_between_members_as_percent_of_their_mean_size": 13.0}, "r²SCAN+rVV10 against HSE06": {"on_each_member's_sign": {"agree": 26, "disagree": 0, "too_close_to_tell": 5}, "on_each_pair's_order": {"agree": 349, "disagree": 0, "too_close_to_tell": 116}, "mean_difference": -0.0839, "mean_absolute_difference_as_percent_of_the_mean_size": 24.3, "mean_absolute_difference_in_changes_between_members_as_percent_of_their_mean_size": 19.5}, "rev-vdW-DF2 against HSE06": {"on_each_member's_sign": {"agree": 24, "disagree": 1, "too_close_to_tell": 6}, "on_each_pair's_order": {"agree": 338, "disagree": 6, "too_close_to_tell": 121}, "mean_difference": -0.0645, "mean_absolute_difference_as_percent_of_the_mean_size": 28.6, "mean_absolute_difference_in_changes_between_members_as_percent_of_their_mean_size": 30.0}}}, {"quantity": "the (0/-1) level, in eV above the middle of each method's own gap", "methods_and_checks": ["Plane-wave DFT, of single defects or pairs in free-standing monolayers, in cells of 72 to 252 sites at Γ, with no spin–orbit coupling. Each charge's lowest shape and spin was searched for, and charged cells are corrected to a lone defect. HSE06, r²SCAN+rVV10 and rev-vdW-DF2 are relaxed on their own lattices. The screened hybrid, whose exact exchange follows the sheet's screening, is a single point on HSE06's structure. X_Y is X on a site of Y, v a vacancy, ad an adatom and i an interstitial. The levels missed their lab check, by about 15% of the gap against 12 that were measured on substrates, and ordered those no better than chance. HSE06's type of doping was right in 24 of 26 cases. No formation energy was checked against a measurement."], "members": [{"member": "H_S in MoS₂", "note": "HSE06's gap is 2.22 eV.", "HSE06": 0.51, "screened hybrid": 0.54, "r²SCAN+rVV10": 0.54, "rev-vdW-DF2": 0.62}, {"member": "H_S in WS₂", "note": "HSE06's gap is 2.36 eV.", "HSE06": 0.66, "screened hybrid": 0.67, "r²SCAN+rVV10": 0.67, "rev-vdW-DF2": 0.7}, {"member": "H_Se in WSe₂", "note": "HSE06's gap is 2.08 eV. At the charge -1, r²SCAN+rVV10 has another shape or spin than HSE06, and rev-vdW-DF2 starts from that.", "HSE06": 0.54, "screened hybrid": 0.55, "r²SCAN+rVV10": 0.53, "rev-vdW-DF2": 0.43}, {"member": "H_Se in MoSe₂", "note": "HSE06's gap is 1.98 eV.", "HSE06": 0.35, "screened hybrid": 0.4, "r²SCAN+rVV10": 0.42, "rev-vdW-DF2": 0.51}, {"member": "H_Te in MoTe₂", "note": "HSE06's gap is 1.57 eV.", "HSE06": 0.24, "screened hybrid": 0.3, "r²SCAN+rVV10": 0.32, "rev-vdW-DF2": 0.44}, {"member": "H_N in h-BN", "note": "HSE06's gap is 5.67 eV.", "HSE06": 2.67, "screened hybrid": 2.9, "r²SCAN+rVV10": 2.25, "rev-vdW-DF2": 2.34}, {"member": "H_Se in InSe", "note": "HSE06's gap is 2.27 eV.", "HSE06": 0.51, "screened hybrid": 0.52, "r²SCAN+rVV10": 0.45, "rev-vdW-DF2": 0.52}, {"member": "H_S in HfS₂", "note": "No such level was found in or near the gap."}, {"member": "H_S in ZrS₂", "note": "No such level was found in or near the gap."}, {"member": "H_Se in HfSe₂", "note": "No such level was found in or near the gap."}, {"member": "H_Se in ZrSe₂", "note": "No such level was found in or near the gap."}, {"member": "H_Se in PtSe₂", "note": "HSE06's gap is 1.98 eV.", "HSE06": 0.29, "screened hybrid": 0.36, "r²SCAN+rVV10": 0.41, "rev-vdW-DF2": 0.49}, {"member": "H_S in PtS₂", "note": "HSE06's gap is 2.69 eV.", "HSE06": 0.43, "screened hybrid": 0.45, "r²SCAN+rVV10": 0.52, "rev-vdW-DF2": 0.58}, {"member": "H_S in SnS₂", "note": "HSE06's gap is 2.52 eV.", "HSE06": 1.03, "screened hybrid": 1.07, "r²SCAN+rVV10": 1.02, "rev-vdW-DF2": 0.84}, {"member": "H_Se in SnSe₂", "note": "HSE06's gap is 1.52 eV. A carrier spreads over the cell at one of the two charges, so this value depends on the cell's size.", "HSE06": 0.84, "screened hybrid": 0.82}, {"member": "H_Se in PdSe₂", "note": "HSE06's gap is 2.21 eV.", "HSE06": 0.2, "screened hybrid": 0.1, "r²SCAN+rVV10": 0.04, "rev-vdW-DF2": 0.07}, {"member": "H_Se in GaSe", "note": "HSE06's gap is 2.85 eV. At the charge 0, r²SCAN+rVV10 has another shape or spin than HSE06, and rev-vdW-DF2 starts from that.", "HSE06": 0.15, "screened hybrid": 0.14, "r²SCAN+rVV10": 0.07, "rev-vdW-DF2": 0.24}, {"member": "H_S in GaS", "note": "HSE06's gap is 3.24 eV.", "HSE06": 0.33, "screened hybrid": 0.32, "r²SCAN+rVV10": 0.28, "rev-vdW-DF2": 0.23}, {"member": "H_Te in GaTe", "note": "HSE06's gap is 2.17 eV. In HSE06 the charge 0 is never the lowest (negative U).", "HSE06": -0.01, "screened hybrid": -0.01, "r²SCAN+rVV10": -0.03, "rev-vdW-DF2": 0.06}, {"member": "H_O in SnO", "note": "HSE06's gap is 3.99 eV.", "HSE06": 0.96, "screened hybrid": 1.05, "r²SCAN+rVV10": 0.98, "rev-vdW-DF2": 0.94}, {"member": "H_S in SnS", "note": "HSE06's gap is 2.23 eV. At the charge -1, r²SCAN+rVV10 has another shape or spin than HSE06, and rev-vdW-DF2 starts from that. At the charge -1 the same atoms were 0.3 eV lower as another defect, in HSE06, which isn't counted.", "HSE06": 0.51, "screened hybrid": 0.51, "r²SCAN+rVV10": 0.44, "rev-vdW-DF2": 0.43}, {"member": "H_Se in SnSe", "note": "HSE06's gap is 1.60 eV. At the charge 0, r²SCAN+rVV10 has another shape or spin than HSE06, and rev-vdW-DF2 starts from that. At the charge -1 the same atoms were 0.3 eV lower as another defect, in r²SCAN+rVV10's rough search, which isn't counted. In HSE06 the charge 0 is never the lowest (negative U).", "HSE06": -0.04, "screened hybrid": -0.1, "r²SCAN+rVV10": -0.04, "rev-vdW-DF2": 0.09}, {"member": "H_S in GeS", "note": "HSE06's gap is 2.46 eV. At the charge -1, r²SCAN+rVV10 has another shape or spin than HSE06, and rev-vdW-DF2 starts from that. At the charge -1 the same atoms were 0.6 eV lower as another defect, in HSE06, which isn't counted.", "HSE06": 0.49, "screened hybrid": 0.52, "r²SCAN+rVV10": 0.5, "rev-vdW-DF2": 0.37}, {"member": "H_Se in GeSe", "note": "HSE06's gap is 1.91 eV. At the charge -1 the same atoms were 0.4 eV lower as another defect, in HSE06, which isn't counted.", "HSE06": 0.11, "screened hybrid": 0.12, "r²SCAN+rVV10": 0.17, "rev-vdW-DF2": -0.01}, {"member": "H_S in MoSSe", "note": "HSE06's gap is 2.10 eV.", "HSE06": 0.5, "screened hybrid": 0.54, "r²SCAN+rVV10": 0.56, "rev-vdW-DF2": 0.63}, {"member": "H_Se in MoSSe", "note": "HSE06's gap is 2.10 eV.", "HSE06": 0.39, "screened hybrid": 0.43, "r²SCAN+rVV10": 0.44, "rev-vdW-DF2": 0.53}, {"member": "H_S in WSSe", "note": "HSE06's gap is 2.24 eV.", "HSE06": 0.67, "screened hybrid": 0.68, "r²SCAN+rVV10": 0.69, "rev-vdW-DF2": 0.71}, {"member": "H_Se in WSSe", "note": "HSE06's gap is 2.24 eV. At the charge -1, r²SCAN+rVV10 has another shape or spin than HSE06, and rev-vdW-DF2 starts from that.", "HSE06": 0.56, "screened hybrid": 0.57, "r²SCAN+rVV10": 0.55, "rev-vdW-DF2": 0.46}, {"member": "H_Te in WTe₂", "note": "HSE06's gap is 1.53 eV.", "HSE06": 0.44, "screened hybrid": 0.41, "r²SCAN+rVV10": 0.38, "rev-vdW-DF2": 0.29}, {"member": "H_S in PdS₂", "note": "HSE06's gap is 2.19 eV.", "HSE06": 0.64, "screened hybrid": 0.56, "r²SCAN+rVV10": 0.45, "rev-vdW-DF2": 0.44}, {"member": "H_S(inner) in TiS₃", "note": "No such level was found in or near the gap."}], "agreement": {"margin": 0.1, "all methods": {"on_each_member's_sign": {"agree": 21, "disagree": 0, "too_close_to_tell": 5}, "on_each_pair's_order": {"agree": 213, "disagree": 9, "too_close_to_tell": 103}}, "screened hybrid against HSE06": {"on_each_member's_sign": {"agree": 23, "disagree": 0, "too_close_to_tell": 3}, "on_each_pair's_order": {"agree": 252, "disagree": 0, "too_close_to_tell": 73}, "mean_difference": 0.0173, "mean_absolute_difference_as_percent_of_the_mean_size": 7.6, "mean_absolute_difference_in_changes_between_members_as_percent_of_their_mean_size": 13.7}, "r²SCAN+rVV10 against HSE06": {"on_each_member's_sign": {"agree": 21, "disagree": 0, "too_close_to_tell": 4}, "on_each_pair's_order": {"agree": 210, "disagree": 1, "too_close_to_tell": 89}, "mean_difference": -0.0208, "mean_absolute_difference_as_percent_of_the_mean_size": 13.3, "mean_absolute_difference_in_changes_between_members_as_percent_of_their_mean_size": 24.5}, "rev-vdW-DF2 against HSE06": {"on_each_member's_sign": {"agree": 21, "disagree": 0, "too_close_to_tell": 4}, "on_each_pair's_order": {"agree": 190, "disagree": 9, "too_close_to_tell": 101}, "mean_difference": -0.0072, "mean_absolute_difference_as_percent_of_the_mean_size": 23.6, "mean_absolute_difference_in_changes_between_members_as_percent_of_their_mean_size": 37.1}}}]}